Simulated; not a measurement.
{"material": "amorphous SiO₂/largely crystalline HfO₂ with an oxide layer of Mo, at 10.9×10¹⁴ cations/cm²", "family": "thinner and thicker dipole layers between amorphous silica and largely crystalline hafnia", "design": {"dopant": "Mo", "codopant": null, "share": 50, "cations": 12}, "added_cations_1e14_per_cm2": {"Mo": 10.88}, "method": "Learned potentials made this structure. NEP89 quenched the two films, and PET-MAD relaxed them, and then, with every mass set to 25 u, melted the middle of the stack at 5000 K, held it at 3200 K for 4.5 ps, cooled it to 1400 K in 9 ps and then to 100 K, and relaxed it. r²SCAN at 500 eV (PAW, Γ point, dipole correction) then relaxed it for up to 12 steps, towards 0.12 eV/Å. Atoms tagged 0 stayed where the potentials put them, and those tagged 2 moved as one body. The undoped stacks' and crystalline oxides' values were calculated beforehand in the DFT code, with the same PAW files. A threshold shift is the vacuum step of a blank, which is the same stack with a layer of HfO₂, less this stack's. The blank's layer has as many cations as this one. What HSE06 adds to the blank is taken from a blank with eight. No cell was tested for whether bonds still join the silica to the hafnia.", "check_against_measurements": "At this dose the method failed its check. With La, Al and Y, mean shifts from the blank were 0.37 V off, where predicting no shift gives 0.29, though the three came out in the measured order. From the stack with no layer, which wasn't the check's zero, they were 0.20 V off. The measured values were interpolated or scaled from other doses, and the other elements and quantities are unchecked at this one. No measured shift was compared for Mo.", "limits": "There is no silicon channel, gate metal or fixed charge, and the layer was put at the interface by hand. The potentials have no explicit long-range electrostatics. PET-MAD's energies favour large dipoles more than r²SCAN's do, so it probably exaggerates differences between layers. The slab's free faces can set its gap. The melt's height is fixed by an assumed volume for each oxide, which the added thickness mostly repeats.", "note": "This is one small glass. Its step scatters from glass to glass by 0.6 to 1.2 V, depending on the layer, so only the mean of many is a prediction. A state's shares are as the DFT code divides it among the atoms, and another division would give other shares.", "zero_of_the_shifts": "The blank only adds HfO₂ to HfO₂, which should shift nothing, yet its vacuum step lies 0.41 ± 0.05 V from that of the stack with no layer, for an unknown cause. So the zero of these shifts is unsure by about that much, and those from the blank were mostly more negative than the measured ones.", "threshold_shift_of_all_cells_V": {"mean": -0.455, "standard_error": 0.092, "cells": 126, "mean_from_the_stack_with_no_layer": -0.041}, "r2SCAN": {"vacuum_step_hafnia_less_silica_eV": -1.455, "slab_gap_eV": 2.12, "highest_filled_state_shares": {"Si": 0.0, "O": 0.95, "Hf": 0.05, "Mo": 0.0}, "lowest_empty_state_shares": {"Si": 0.0, "O": 0.34, "Hf": 0.04, "Mo": 0.61}, "threshold_shift_V": -0.538, "largest_force_left_eV_per_angstrom": 0.464, "dopants": {"Mo": {"effective_coordination_number": 4.17, "oxygen_bond_angstrom": 1.806, "share_of_its_oxygens_on_Si": 0.22, "share_of_its_oxygens_on_Hf": 0.3}}, "Si_O_Si_bridges": 43, "oxygens_on_one_Si": 10, "O_O_bonds": 0}, "structure_from_the_learned_potentials": {"cell_angstrom": [10.5, 10.5, 33.0], "elements": "Si Si Si O O Si O Si O O O O O Si O Si O Si O O O Si O O Si O O O O O Si Si Si O Si Si O Si O O O O Si O Si O O O O O Si Si O O O Si Si O O O Si O O Si O O O O O O O O O O Hf O Hf Hf Hf O O Hf O O O O O O Hf Hf O Hf Hf O O Hf Hf O O Hf Hf Hf O O O Hf O Hf O Hf Hf O O O O O Hf O O Hf O O O O O O O O O O Hf O O O O O Hf O O Hf O O O Hf O O O O O Mo O O Mo Mo O Mo O O O O O O O O Mo O O O Mo O Mo O O O O O O O Mo O Mo O O Mo O Mo O O O O O Mo", "tags": "011111111000010101011101111100100011001111100111110000000001000010010111211122221121122112212122121221212111221211121122111121211211222121222221111111111111111111111111111111111111111111111111", "positions_angstrom": [[6.223, 4.49, 6.592], [6.387, 4.272, 9.694], [8.682, 2.674, 10.768], [3.906, 10.044, 12.24], [8.98, 6.236, 12.668], [1.764, 5.111, 10.719], [2.996, 3.993, 10.778], [8.477, 6.198, 14.222], [0.974, 4.993, 9.317], [4.187, 0.811, 5.941], [7.568, 8.087, 6.043], [6.368, 3.982, 8.119], [7.666, 4.291, 5.844], [2.312, 10.232, 12.533], [9.73, 7.758, 7.524], [5.314, 9.375, 11.774], [4.166, 2.169, 8.135], [7.556, 8.926, 13.741], [9.373, 4.705, 7.778], [10.033, 2.994, 10.002], [3.499, 7.458, 14.97], [8.754, 10.124, 16.183], [4.89, 8.663, 6.396], [8.566, 3.306, 16.661], [8.876, 7.498, 11.646], [5.742, 5.727, 9.9], [7.599, 7.299, 10.707], [6.417, 10.088, 10.784], [3.679, 10.112, 8.234], [10.27, 10.38, 7.251], [7.35, 0.02, 9.507], [9.988, 9.17, 8.265], [6.169, 7.696, 6.852], [6.127, 0.39, 8.416], [6.177, 7.267, 9.971], [4.086, 2.768, 11.035], [9.416, 6.224, 5.494], [9.2, 7.764, 5.989], [7.798, 4.012, 10.471], [6.154, 4.032, 17.7], [3.724, 1.692, 15.269], [10.149, 7.667, 10.685], [1.159, 8.173, 10.361], [8.571, 9.499, 8.942], [10.389, 3.931, 8.791], [5.052, 8.017, 10.894], [8.041, 1.37, 10.079], [5.48, 3.208, 10.426], [8.028, 10.093, 14.751], [8.657, 8.846, 12.535], [9.216, 4.729, 6.148], [3.746, 9.859, 6.614], [6.428, 7.874, 8.475], [5.076, 3.48, 5.986], [2.205, 9.547, 6.074], [0.645, 10.102, 5.918], [0.906, 2.618, 6.249], [0.977, 9.071, 8.885], [0.717, 1.18, 5.446], [9.339, 2.462, 12.251], [3.995, 2.358, 6.515], [5.842, 6.102, 6.553], [2.51, 2.918, 6.123], [4.596, 0.791, 8.897], [3.976, 1.254, 10.362], [0.59, 2.769, 7.869], [10.373, 3.712, 5.572], [1.585, 9.316, 11.419], [10.183, 8.895, 5.223], [0.39, 2.821, 18.186], [6.084, 9.218, 13.176], [2.042, 6.764, 10.678], [9.613, 4.644, 25.955], [7.877, 8.706, 24.168], [4.364, 4.813, 22.405], [0.838, 5.078, 20.282], [0.864, 0.509, 26.248], [6.113, 8.418, 27.345], [2.609, 3.171, 27.347], [6.113, 9.892, 25.955], [4.33, 3.326, 23.872], [7.874, 4.723, 22.375], [6.113, 1.919, 25.762], [0.883, 0.808, 23.942], [7.37, 10.11, 20.057], [4.361, 1.874, 27.72], [0.863, 1.88, 27.72], [9.164, 8.813, 22.086], [6.077, 2.208, 23.633], [9.613, 3.173, 27.347], [2.614, 9.894, 25.961], [9.624, 7.333, 23.619], [6.11, 3.17, 27.347], [8.083, 2.195, 18.927], [0.863, 7.128, 27.721], [9.616, 8.422, 27.349], [0.567, 9.914, 22.339], [2.613, 1.922, 25.762], [9.62, 3.521, 22.089], [4.363, 0.508, 26.247], [4.361, 5.756, 26.24], [9.669, 2.209, 23.626], [6.116, 7.168, 25.758], [4.481, 5.942, 24.123], [7.859, 1.875, 27.718], [4.559, 9.983, 22.364], [7.824, 0.345, 17.329], [2.646, 2.174, 23.608], [7.864, 7.125, 27.714], [0.862, 5.761, 26.244], [6.068, 7.279, 23.681], [0.859, 4.322, 27.773], [2.52, 5.973, 18.537], [2.758, 6.149, 22.122], [2.329, 8.53, 19.2], [4.361, 4.316, 27.768], [0.801, 4.757, 22.288], [0.635, 8.7, 24.003], [9.619, 1.924, 25.763], [2.614, 8.42, 27.347], [10.157, 7.406, 18.76], [0.838, 6.101, 23.995], [7.594, 4.639, 20.188], [9.496, 5.993, 22.144], [7.861, 4.317, 27.769], [7.867, 6.064, 24.09], [9.615, 9.894, 25.96], [0.919, 3.317, 23.862], [7.848, 3.273, 23.873], [6.112, 4.641, 25.955], [2.409, 7.64, 23.487], [7.845, 0.735, 24.185], [4.364, 7.123, 27.714], [2.612, 7.171, 25.76], [9.624, 7.174, 25.761], [8.092, 6.178, 17.32], [7.862, 5.756, 26.242], [4.353, 8.42, 23.677], [2.61, 4.644, 25.958], [7.863, 0.506, 26.247], [4.365, 9.564, 27.772], [7.862, 9.566, 27.773], [0.865, 9.57, 27.777], [1.187, 6.994, 19.94], [10.492, 2.957, 14.443], [4.385, 0.757, 24.092], [6.088, 3.493, 22.02], [6.394, 8.794, 22.228], [6.623, 2.241, 15.32], [0.625, 2.891, 12.915], [6.374, 0.685, 22.276], [4.806, 4.762, 20.126], [3.952, 9.087, 18.725], [3.86, 3.102, 14.361], [4.561, 9.464, 20.396], [1.73, 4.478, 18.046], [9.97, 0.719, 16.31], [1.616, 1.294, 12.493], [9.087, 8.631, 16.629], [4.364, 2.561, 12.628], [2.551, 3.984, 16.644], [2.262, 3.69, 13.749], [3.762, 1.4, 21.745], [9.286, 0.665, 22.264], [2.596, 1.833, 20.382], [0.768, 4.528, 11.932], [9.736, 6.348, 15.205], [4.812, 7.709, 18.317], [7.057, 3.734, 15.951], [10.1, 0.396, 19.033], [9.613, 6.859, 17.079], [3.284, 9.556, 16.857], [1.116, 7.872, 16.28], [1.116, 1.25, 21.174], [0.936, 7.914, 21.673], [0.214, 5.291, 17.38], [5.36, 10.498, 18.094], [2.666, 3.303, 19.332], [6.77, 0.678, 18.902], [1.97, 9.732, 14.038], [2.462, 8.659, 15.534], [7.483, 7.47, 14.44], [5.718, 2.071, 19.71], [9.628, 1.63, 17.987], [6.124, 6.0, 22.169], [7.813, 9.917, 22.782], [4.983, 4.243, 15.084], [2.942, 0.657, 19.194], [2.57, 9.586, 22.465], [2.58, 3.55, 21.993], [7.623, 4.844, 14.543], [6.164, 3.879, 19.525]]}, "structure_after_r2SCAN": {"cell_angstrom": [10.5, 10.5, 33.0], "elements": "Si Si Si O O Si O Si O O O O O Si O Si O Si O O O Si O O Si O O O O O Si Si Si O Si Si O Si O O O O Si O Si O O O O O Si Si O O O Si Si O O O Si O O Si O O O O O O O O O O Hf O Hf Hf Hf O O Hf O O O O O O Hf Hf O Hf Hf O O Hf Hf O O Hf Hf Hf O O O Hf O Hf O Hf Hf O O O O O Hf O O Hf O O O O O O O O O O Hf O O O O O Hf O O Hf O O O Hf O O O O O Mo O O Mo Mo O Mo O O O O O O O O Mo O O O Mo O Mo O O O O O O O Mo O Mo O O Mo O Mo O O O O O Mo", "tags": "011111111000010101011101111100100011001111100111110000000001000010010111211122221121122112212122121221212111221211121122111121211211222121222221111111111111111111111111111111111111111111111111", "positions_angstrom": [[6.223, 4.49, 6.592], [6.383, 4.248, 9.699], [8.691, 2.673, 10.781], [3.99, 10.016, 12.231], [9.043, 6.101, 12.538], [1.785, 5.078, 10.701], [3.013, 3.959, 10.748], [8.626, 6.041, 14.108], [0.996, 4.976, 9.294], [4.187, 0.811, 5.941], [7.568, 8.087, 6.043], [6.368, 3.982, 8.119], [7.666, 4.291, 5.844], [2.382, 10.196, 12.454], [9.73, 7.758, 7.524], [5.392, 9.33, 11.78], [4.166, 2.169, 8.135], [7.655, 8.766, 13.687], [9.373, 4.705, 7.778], [10.029, 3.005, 10.0], [3.64, 7.186, 14.293], [9.072, 9.922, 16.03], [4.89, 8.663, 6.396], [8.788, 2.995, 16.537], [8.925, 7.38, 11.547], [5.712, 5.696, 9.893], [7.649, 7.196, 10.617], [6.468, 10.076, 10.8], [3.679, 10.112, 8.234], [10.27, 10.38, 7.251], [7.36, 0.029, 9.503], [9.988, 9.17, 8.265], [6.169, 7.696, 6.852], [6.127, 0.39, 8.416], [6.198, 7.219, 9.949], [4.093, 2.745, 11.046], [9.416, 6.224, 5.494], [9.2, 7.764, 5.989], [7.794, 4.008, 10.479], [6.386, 3.668, 17.434], [3.906, 1.392, 15.083], [10.2, 7.598, 10.61], [1.205, 8.126, 10.313], [8.571, 9.499, 8.942], [10.389, 3.931, 8.791], [5.116, 7.986, 10.896], [8.049, 1.379, 10.064], [5.494, 3.171, 10.438], [8.229, 9.904, 14.674], [8.711, 8.71, 12.453], [9.216, 4.729, 6.148], [3.746, 9.859, 6.614], [6.428, 7.874, 8.475], [5.076, 3.48, 5.986], [2.205, 9.547, 6.074], [0.645, 10.102, 5.918], [0.906, 2.618, 6.249], [0.977, 9.071, 8.885], [0.717, 1.18, 5.446], [9.362, 2.444, 12.244], [3.995, 2.358, 6.515], [5.842, 6.102, 6.553], [2.51, 2.918, 6.123], [4.596, 0.791, 8.897], [3.978, 1.235, 10.361], [0.59, 2.769, 7.869], [10.373, 3.712, 5.572], [1.666, 9.251, 11.369], [10.183, 8.895, 5.223], [0.725, 2.52, 18.061], [6.168, 9.106, 13.181], [2.092, 6.73, 10.632], [9.831, 4.438, 25.416], [8.121, 8.48, 23.601], [4.579, 4.632, 21.889], [1.238, 4.798, 19.794], [1.082, 0.303, 25.71], [6.331, 8.212, 26.806], [2.827, 2.965, 26.809], [6.331, 9.686, 25.417], [4.579, 3.133, 23.373], [8.072, 4.536, 21.907], [6.33, 1.713, 25.224], [1.121, 0.564, 23.425], [7.771, 9.783, 19.84], [4.579, 1.668, 27.182], [1.081, 1.674, 27.182], [9.448, 8.579, 21.581], [6.276, 1.998, 23.12], [9.83, 2.967, 26.809], [2.832, 9.688, 25.423], [9.914, 7.132, 23.066], [6.328, 2.964, 26.808], [8.405, 1.804, 18.872], [1.081, 6.922, 27.182], [9.834, 8.216, 26.811], [0.827, 9.688, 21.807], [2.831, 1.716, 25.223], [9.771, 3.237, 21.545], [4.58, 0.302, 25.708], [4.578, 5.55, 25.702], [9.845, 1.928, 23.102], [6.334, 6.962, 25.22], [4.577, 5.808, 23.567], [8.076, 1.669, 27.18], [4.802, 9.8, 21.87], [8.239, 0.186, 17.214], [2.844, 2.01, 23.086], [8.082, 6.919, 27.175], [1.08, 5.555, 25.706], [6.292, 7.118, 23.168], [1.077, 4.116, 27.235], [2.947, 5.584, 18.004], [3.246, 6.199, 21.349], [2.974, 8.157, 18.801], [4.579, 4.11, 27.23], [0.88, 4.43, 21.765], [0.934, 8.485, 23.5], [9.837, 1.718, 25.225], [2.831, 8.214, 26.809], [10.838, 7.07, 18.423], [1.146, 5.849, 23.407], [7.825, 4.433, 19.745], [9.711, 5.725, 21.64], [8.079, 4.111, 27.231], [8.103, 5.874, 23.571], [9.833, 9.688, 25.422], [1.061, 3.063, 23.353], [8.032, 3.066, 23.355], [6.33, 4.435, 25.417], [2.695, 7.417, 22.971], [8.094, 0.514, 23.634], [4.582, 6.917, 27.175], [2.829, 6.965, 25.222], [9.841, 6.968, 25.223], [8.515, 6.033, 17.362], [8.079, 5.55, 25.704], [4.582, 8.283, 23.232], [2.827, 4.438, 25.42], [8.08, 0.3, 25.709], [4.583, 9.358, 27.234], [8.079, 9.36, 27.234], [1.083, 9.364, 27.239], [1.939, 6.668, 19.688], [10.552, 2.781, 14.421], [4.577, 0.57, 23.557], [6.281, 3.279, 21.444], [6.577, 8.582, 21.742], [6.992, 1.941, 14.966], [0.701, 2.834, 12.894], [6.594, 0.504, 21.774], [5.02, 4.646, 19.688], [4.547, 8.775, 18.241], [3.877, 2.935, 14.435], [5.065, 9.524, 19.842], [2.008, 4.167, 17.612], [10.33, 0.469, 16.176], [1.667, 1.212, 12.418], [9.448, 8.443, 16.486], [4.355, 2.544, 12.64], [2.796, 3.534, 16.178], [2.293, 3.569, 13.646], [4.016, 1.251, 21.229], [9.53, 0.43, 21.726], [2.854, 1.537, 19.843], [0.794, 4.501, 11.902], [9.94, 6.179, 15.019], [5.483, 7.394, 18.086], [7.331, 3.394, 15.716], [10.482, 0.046, 18.897], [9.99, 6.684, 16.896], [3.886, 9.07, 16.411], [1.507, 7.556, 15.979], [1.402, 1.154, 20.837], [1.138, 7.602, 21.243], [0.549, 4.942, 16.969], [5.907, 10.172, 17.547], [3.104, 3.015, 18.884], [7.029, 0.385, 18.75], [2.077, 9.62, 13.957], [2.786, 8.353, 15.15], [7.618, 7.298, 14.378], [5.921, 1.765, 19.335], [9.958, 1.289, 17.887], [6.366, 5.785, 21.716], [8.058, 9.701, 22.217], [5.224, 3.912, 15.005], [3.068, 0.308, 18.692], [2.831, 9.316, 21.793], [2.811, 3.511, 21.621], [7.837, 4.652, 14.439], [6.354, 3.638, 19.251]]}, "run_times": ["melt and quench of 2 cells with the learned potential PET-MAD, 64 runs (192 atoms): 2,609 to 7,186 s each on 4 vCPUs (AMD EPYC, Intel Xeon).", "r²SCAN relaxation, 127 runs (192 atoms): 134 to 1,825 s each on 16 vCPUs (AMD EPYC, Intel Xeon).", "HSE06 single point, 4 runs (192 atoms): 673 to 874 s each on 16 vCPUs (AMD EPYC)."]}